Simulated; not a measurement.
{"formula": "HfTi4Zn", "space_group": "P4/mmm", "property": "magnetic ground state among collinear orders", "method": {"name": "r²SCAN", "program": "dft", "known_error": "On metals with no moment on V to Ni or in an f shell in our tests, it told rightly whether a magnet has a net moment or is an antiferromagnet in 4 of 7, gave moments to 7 of 18 that have no magnetic order, and made weak magnets' moments several times too large. Its competing phases and elements may have used any of our builds. Put on one zero, their energies agreed within 0.13 meV per atom in nine of ten, but about one magnetic run in fifty ended in another state."}, "notes": ["The values leave out spin–orbit coupling."], "values": {"magnetic_order": "none", "kind_of_order_is_decided_in_this_method": true, "net_moment_μB_per_formula_unit": 0.0}, "structure": {"cell": {"a": 2.997, "c": 11.726}, "sites": [["Hf", "1a", 0, 0, 0], ["Ti", "2g", 0, 0, 0.3506], ["Ti", "2h", 0.5, 0.5, 0.1885], ["Zn", "1d", 0.5, 0.5, 0.5]], "relaxed_in": "r²SCAN", "starting_structure": "a calculated one from the Alexandria database"}, "ground_state": {"method": "r²SCAN", "program": "dft", "energy_above_hull_meV_per_atom": 67}, "notes_on_the_results": {"notes": ["No lower state came from starting with parallel or opposed spins."]}}